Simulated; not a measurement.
{"formula": "MgAl2C2", "space_group": "P-3m1", "property": "point defect", "of": {"defect": "N on C's site"}, "method": {"name": "HSE06 supercell at one k-point, with the atoms held where r²SCAN left them after a search in PBEsol, and corrected for its size", "program": "VASP 6.6.1, with our DFT code for the band gap and the permittivities, and pydefect 0.10.1 for the correction", "known_error": "Twenty donors' levels were 0.13 eV from measured ones on average, but the eight deeper than 0.1 eV were 0.3 off and the worst 1.2."}, "notes": ["Charges from +1 to −1 were calculated, in a supercell of 90 atoms whose images lie 10.1 Å apart. There, at one mean-value k-point, away from Γ, VASP relaxed eleven defect structures with PBEsol, and then, with r²SCAN, the best at each charge that the defect held. A relaxation stops, often at its first step in the second functional, once it is predicted to gain under 4 meV more in the first or 8 meV in the second, and that gain is counted. One that runs out of steps may have up to 50 meV left. The size correction (after Kumagai and Oba) uses a static permittivity of 15 to 30 by axis.", "Only the nearest neighbours are listed, so longer bonds may be left out.", "The remaining notes are on the crystal's structure and ground state.", "The gap in r²SCAN is typically 20 to 30% too narrow, by our tests."], "caution": "Some of these results are doubtful; see the notes after them.", "structure": {"cell": {"a": 3.373, "c": 5.785}, "sites": [["Mg", "1a", 0, 0, 0], ["Al", "2d", "1/3", "2/3", 0.3506], ["C", "2d", "1/3", "2/3", 0.7296]], "relaxed_in": "r²SCAN", "starting_structure": "a measured one from the Crystallography Open Database"}, "values": {"host_band_gap_eV": 2.49, "stable_charges": [1, 0], "transition_levels": [{"charges": "+1/0", "above_valence_band_eV": 2.48, "below_conduction_band_eV": 0.01, "kind": "shallow donor"}]}, "ground_state": {"method": "r²SCAN", "program": "our DFT code", "energy_above_hull_meV_per_atom": 0, "magnetic_order": "none"}, "notes_on_the_results": {"notes": ["VASP then ran HSE06 on two of the defect's structures and on the perfect cell, with the atoms held. Those are the states that were stable in r²SCAN or might become so, and the hybrid hasn't tested any other charge. The valence-band top is the perfect cell's highest level, moved by r²SCAN's step from its k-point to the true top, and the gap of 2.5 eV is HSE06's by our DFT code.", "As the Fermi level rises through the gap, the defect's charge goes from +1 to 0. (+1/0) is shallow: no deeper state of its electron was found, and a hydrogen-like model with a calculated band mass of 0.37 free-electron masses binds it by roughly 0.014 eV. No negative state was found to be stable in the gap.", "Counting from the valence-band top, the study from r²SCAN's energies, in the same gap, has (+1/0) shallow, about 0.014 eV from the conduction-band bottom by a hydrogen-like model.", "At a charge of +1, it has 4 Al at 1.96 to 2.13 Å, where C had 4 Al at 2.00 to 2.19 Å and 3 Mg at 2.50 Å (of which 3 Mg are now 2.71 Å away).", "A shallow level's depth isn't the hybrid's own, since the model takes its mass and permittivity from the study in r²SCAN. HSE06 often makes so wide a gap too narrow, by a few tenths of an eV or, in the widest, by over 2 eV, so levels may lie further from one edge or both than is given, and one just inside the true gap may be missed."]}, "run_times": {"this_property": ["Our DFT code, r²SCAN single point (5 atoms, 196 k-points): 5 s on 4 vCPUs (AMD EPYC).", "Our DFT code, HSE06 single point with band energies (5 atoms, 196 k-points, bands at 3 k-points): 16 s on 16 vCPUs (AMD EPYC).", "Our DFT code, r²SCAN single point with band energies (5 atoms, 375 k-points, bands at 4 k-points): 3 s on 4 vCPUs (Intel Xeon 6975P-C).", "Our DFT code, r²SCAN DFPT Γ-point phonons, permittivity and Born charges with their ground state (5 atoms, 196 k-points, further k-points of its own for the field's response): 10 s on 4 vCPUs (AMD EPYC 9R45).", "pydefect, finite-size charge corrections, 11 runs: 2 to 4 s each on 4 vCPUs, summing to 31 s.", "Its runs, timed or not, include those on the perfect crystal, and the semilocal search for the defect's structures."]}}